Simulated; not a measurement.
{"formula": "Ag2CdSnSeS3", "space_group": "Cm", "property": "a calculation that gave no result", "of": {"calculation": "a switching path"}, "method": {"name": "a switching path, for the crystal as relaxed in r²SCAN+rVV10", "program": "The DFT code for the ground state"}, "notes": ["The remaining notes are on the crystal's structure and ground state.", "r²SCAN+rVV10 puts Cu's and Ag's filled d levels too high, so such a compound's gap is typically 0.6 to 1.1 eV too narrow, and can close."], "structure": {"cell": {"a": 8.214, "b": 8.092, "c": 7.252, "beta": 124.16}, "sites": [["Ag", "4b", 0, 0.2295, 0], ["Cd", "2a", 0.4849, 0, 0.481], ["Sn", "2a", 0.9853, 0, 0.4856], ["Se", "2a", 0.3576, 0, 0.7452], ["S", "2a", 0.8603, 0, 0.7182], ["S", "4b", 0.3681, 0.261, 0.2417]], "relaxed_in": "r²SCAN+rVV10", "starting_structure": "a calculated one from the Open Quantum Materials Database"}, "ground_state": {"method": "r²SCAN+rVV10", "program": "dft", "energy_above_hull_meV_per_atom": 23, "magnetic_order": "none"}, "notes_on_the_results": {"notes": ["The polarisation would be the change from a reference, a non-polar structure halfway to the reversed crystal, and each one that DFT was given couldn't be relaxed, or changed too far as it relaxed. The search found only far references, which take a large shear, or a shift of over 1.2 Å for some atom or 0.56 Å as a root mean square. A real crystal may well not switch by so long a route. Of three far references that were found, DFT was given only the nearest two."]}, "run_times": {"this_calculation": ["The learned potential PET-OMat, screening of polarisation-switching paths (8 atoms, 3 paths): 14 s on 4 vCPUs (Intel Xeon).", "r²SCAN+rVV10 relaxation, 5 runs (8 atoms): from 13 s (245 k-points, 5 steps) to 53 s (540 k-points, 8 steps) on 16 vCPUs (AMD EPYC), summing to 2.5 min.", "r²SCAN+rVV10 single point, 2 runs (8 atoms): 9 s (600 k-points) and 17 s (540 k-points) on 16 vCPUs (AMD EPYC).", "Together these used 49 vCPU-minutes."]}}